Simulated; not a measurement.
{"formula": "Mo2Co3Rh3", "space_group": "Pm", "property": "altermagnetism and spin splitting", "method": {"name": "r²SCAN", "program": "dft", "known_error": "Its classing of a given order agreed with a second analysis for all 137 antiferromagnets in our tests, so it is as sure as the calculated order and structure."}, "notes": ["The remaining notes are on the crystal's structure and ground state.", "r²SCAN puts the magnetic metals Cr, Fe and Co too low in energy beside many of their compounds, so one that has been made can seem unstable, most of all where that element is among its competing phases.", "r²SCAN can give a metal moments that are too large, or that the real one lacks, and can choose the wrong order."], "structure": {"cell": {"a": 5.298, "b": 4.258, "c": 5.287, "beta": 119.51}, "sites": [["Mo", "1a", 0, 0, 0], ["Mo", "1b", 0.3376, 0.5, 0.6798], ["Co", "1a", 0.0113, 0, 0.5232], ["Co", "1a", 0.5043, 0, 0.0119], ["Co", "1b", 0.8482, 0.5, 0.6716], ["Rh", "1a", 0.5148, 0, 0.5162], ["Rh", "1b", 0.3389, 0.5, 0.1648], ["Rh", "1b", 0.8374, 0.5, 0.1777]], "relaxed_in": "r²SCAN", "starting_structure": "a calculated one from the Open Quantum Materials Database"}, "values": {"is_altermagnet": false, "largest_spin_moment_within_a_sphere_μB": 1.64}, "ground_state": {"method": "r²SCAN", "program": "dft", "energy_above_hull_meV_per_atom": 67, "magnetic_order": "antiferromagnetic"}, "notes_on_the_results": {"notes": ["In the calculated order, spins are parallel out to 3.70 Å, and opposed in all of the Co2–Co3 pairs at 3.78 Å and in none of the Co1–Co1 pairs at 4.26 Å. An element's sites are numbered as they come in the structure. The real crystal's pattern can be another.", "It isn't an altermagnet, since a translation takes one spin's atoms to the other's, which makes the two spins' bands the same at every k-point. None of the orders that were searched is one."]}}